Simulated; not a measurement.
{"formula": "YRhInGa4", "space_group": "P4/mmm", "property": "plasma frequency and Fermi velocity", "method": {"name": "r²SCAN", "program": "The DFT code and BoltzTraP2 26.3.1", "known_error": "In our tests on 28 metals, its plasma frequencies missed the measured ones by 13% in the median and were mostly too high, most of all in the magnets Fe and FeSn, at 1.7 and 2.6 times the measured."}, "notes": ["BoltzTraP2 interpolated the bands from 924 irreducible k-points. The sums over the Fermi surface are at 300 K, without spin–orbit coupling. The plasma frequency is Drude's, unscreened. All electrons are taken to have one mean free path λ, which isn't calculated. Correlations that make electrons heavier are left out."], "structure": {"cell": {"a": 4.398, "c": 6.83}, "sites": [["Y", "1a", 0, 0, 0], ["Rh", "1b", 0, 0, 0.5], ["In", "1c", 0.5, 0.5, 0], ["Ga", "4i", 0, 0.5, 0.3089]], "relaxed_in": "r²SCAN", "starting_structure": "a calculated one from the Open Quantum Materials Database"}, "values": {"plasma_frequency_eV": 4.95, "rms_fermi_velocity_1e5_m_per_s": 8.4, "resistivity_times_mean_free_path_1e-16_ohm_m2": 17.6, "lowest_plasma_frequency_eV": 4.13, "highest_plasma_frequency_eV": 5.31, "resistivity_times_mean_free_path_along_best_axis_1e-16_ohm_m2": 15.2, "resistivity_times_mean_free_path_along_worst_axis_1e-16_ohm_m2": 25.7}, "ground_state": {"method": "r²SCAN", "program": "dft", "energy_above_hull_meV_per_atom": 27, "magnetic_order": "none"}, "notes_on_the_results": {"notes": ["The plasma frequency is 5.31 eV in the ab plane and 4.13 along c, with a root mean square of 4.95. On their own k-mesh, these sums have 0.25 states per eV and atom at the Fermi level.", "The resistivity times λ is 15.2 × 10⁻¹⁶ Ω m² in the ab plane and 25.7 along c, with a harmonic mean of 17.6."]}, "run_times": {"this_property": ["r²SCAN single point with band energies, 2 runs (7 atoms, 384 k-points): 14 s (bands at 72 k-points) and 16 s (bands at 160 k-points) on 4 vCPUs (AMD EPYC).", "r²SCAN single point with band energies, 5 runs (7 atoms, 384 k-points): from 8 s (bands at 320 k-points) to 13 s (bands at 924 k-points) on 16 vCPUs (AMD EPYC), summing to 51 s.", "BoltzTraP2, band interpolation and Boltzmann transport, 4 runs (7 atoms, 3 bands): from 10 s (72 irreducible k-points) to 19 s (924 irreducible k-points) on 4 vCPUs (AMD EPYC), summing to 50 s.", "Together these used 19 vCPU-minutes."]}}